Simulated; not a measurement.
{"fragment": "N", "formula": "N", "face": "NbSi₂(10-12)", "about": "Part of a network of reactions for the thermal atomic layer deposition of NbSi2 on itself. The slab was cut from the crystal at rev-vdW-DF2's lattice (a = 4.810, c = 6.607 Å), and is 7.6 Å thick, with its lowest 52% of atoms held and Si outermost. In rev-vdW-DF2 it had the lowest surface energy, by only 1 to 3%, of 24 endings of 6 low-index faces that aren't polar, each in its smallest cell, at chemical potentials midway between those of the film's equilibria with its two neighbouring solids. In rev-vdW-DF2's tests of this slab with Cl, CO and an adatom, a finer k-mesh than the energies' moved an energy of adsorption by up to 0.006 eV (0.5%), a wider cell (where the site was the same) by 0.01 eV (1.0%), and more held layers by 0.03 eV (2.5%), where the percentages are of those energies' mean size.", "method": "Plane-wave PAW DFT. rev-vdW-DF2 made the structures and vibrations, from starts that learned potentials proposed, and r²SCAN+rVV10, optB88-vdW and RPBE are single points on those structures. optB88-vdW is close kin to rev-vdW-DF2, so their agreement shows little, and RPBE has no dispersion, so it binds large fragments too weakly. A star marks what is adsorbed. Each fragment is alone in its cell on a clean face, where a film that grows is crowded and rough. Energies are electronic, with no zero-point energy unless they say so. The slab is Nb27Si60, with its lowest 45 atoms held, in a cell of 1.53 nm² by 20 Å, with a dipole correction. Its k-mesh is 2×2 shifted for structures and 3×3 shifted for energies, which are extrapolated from a Gaussian smearing of 0.2 eV. Each energy had a search for lower electronic states. rev-vdW-DF2's also tested for a magnet, and the other methods have spin only where it found one. Free molecules and solids were relaxed in rev-vdW-DF2 too, in cells and meshes of their own, and each method has one cutoff for them and the slab. Atoms count as bonded within 1.22 times the sum of their covalent radii plus 0.1 Å, and hollows of different stacking aren't told apart. Wavenumbers are with the slab held still, so by the reduced mass the stretch of a bond to one of its atoms is too low, by up to about half where that atom is much the lighter.", "search": "The learned potential PET-MAD relaxed 32 starts, which were made by docking it at random sites. Another learned potential relaxed 48 more starts. DFT relaxed 3 of the proposed structures.", "known_errors": ["Against 9 binding energies of H, O and small molecules on Ru, Rh and Ir, derived from measurements, the mean absolute error was 0.33 eV (29% of the mean size) in rev-vdW-DF2, 0.49 (43%) in r²SCAN+rVV10, 0.33 (29%) in optB88-vdW and 0.29 (25%) in RPBE. In rev-vdW-DF2, all of them were too strong. RPBE's error is mostly that of NH₃ and two alkanes, which it binds too weakly or not at all. In rev-vdW-DF2, 7 differences between them of over 0.2 eV (0.61 on average) were 25% off, and 100% had the right sign. So rev-vdW-DF2 missed our pass mark (0.2 eV and 25%, with differences under 50% off and 85% right in sign). Trends between faces are barely tested. No measured case had a halogen, a precursor or a large ligand, or was on Mo or a compound.", "A random 75 early fragments were searched again, about three times as hard and from another seed. In rev-vdW-DF2 that found a state over 0.1 eV lower (3% of a mean formation energy) in 6 of them, by at most 0.8 eV. The larger ones among them had had about 50 to 65 starts on PET-MAD, where later ones have 112."], "formation_energy_eV": {"reaction": "NH3(g) → N* + 1.5 H2(g)", "rev-vdW-DF2": -0.4, "r²SCAN+rVV10": -0.27, "optB88-vdW": -0.53, "RPBE": 0.06, "range": "0.59 eV, 187% of their mean size (0.26 eV without RPBE)", "signs": "differ, but only by RPBE's"}, "in_rev-vdW-DF2": {"bonded": "N to 2 Nb and 1 Si", "bonds_to_the_slab_Å": {"N1–Si(s)": [1.75], "N1–Nb(s)": [1.99, 2.12]}, "bader_charge_e": -1.66, "work_function_eV": {"clean": 4.98, "with_it": 4.94}, "d_band_centre_of_the_bonded_atoms_when_clean_eV": 0.6, "largest_move_of_a_slab_atom_Å": 0.78, "wavenumbers_cm-1": "349 419 673", "poses_and_their_eV_above_it_on_the_structures_mesh": [["N to 2 Nb and 1 Si", 0.0], ["N to 1 Nb and 2 Si", 0.08], ["N to 2 Nb and 1 Si", 0.14]], "structure_Å": "N1 0.00 0.00 -0.18; Nb(s) -1.16 1.18 -1.51; Nb(s) 1.76 0.08 -1.11; Si(s) -1.26 -1.21 -0.12"}, "notes_on_the_results": {"doubts": ["It moves an atom of the slab by 0.78 Å, so it doesn't simply lie on the face as that was cut."]}, "run_times": ["a search for a fragment's poses with the learned potential PET-MAD (88 atoms): 83 s on 16 vCPUs (Intel Xeon).", "relaxations with a learned potential, and not DFT (88 atoms): 5 s on one shared H100.", "rev-vdW-DF2 relaxation of a slab, 4 runs (87 to 88 atoms): 33 to 96 s each on 16 vCPUs (AMD EPYC).", "rev-vdW-DF2 single point on a slab, with a search for lower electronic states, 4 runs (87 to 88 atoms): 21 to 1,057 s each on 16 vCPUs (AMD EPYC, Intel Xeon).", "r²SCAN+rVV10 single point on a slab, with a search for lower electronic states, 2 runs (87 to 88 atoms): 85 to 115 s each on 16 vCPUs (AMD EPYC).", "optB88-vdW single point on a slab, with a search for lower electronic states, 2 runs (87 to 88 atoms): 33 to 49 s each on 16 vCPUs (AMD EPYC, Intel Xeon).", "RPBE single point on a slab, with a search for lower electronic states, 2 runs (87 to 88 atoms): 27 to 50 s each on 16 vCPUs (AMD EPYC).", "rev-vdW-DF2 force constants of an adsorbate by finite differences in the DFT code (88 atoms): 90 s on 16 vCPUs (AMD EPYC)."]}